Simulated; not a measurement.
{"formula": "Sr2Rh4InSn3", "space_group": "P-4m2", "property": "orbital make-up of the electronic states", "method": {"name": "r²SCAN, with Löwdin's projections of the states", "program": "our DFT code", "known_error": "In our tests on 61 crystals, our DFT code and VASP agreed within 0.05 eV on a centre and 1 point on a share nine times in ten, but another choice of orbitals often changes a share by 10 to 60% of itself, and typically moves a centre by 0.1 eV, or by 0.3 for an early metal's d and 0.7 for a metal's p."}, "notes": ["Our DFT code projects the states on free atoms' orbitals, made orthogonal by Löwdin's method, and our own script averages over energy, so counts and shares are approximate.", "A shell's centre is the mean energy of the middle 80% of its filled states, over all its element's atoms, and its marks are the means around their 10% and 90% points. Its count includes its share of the bonds, so a formally empty shell has one too.", "Energies are from the Fermi level, and states are counted down to −12 eV, or −17 for In 5s, In 5p, Sn 5s and Sn 5p. A shell may have gaps between its marks, so its centre is a mean and needn't be a level. Weight in a distant band can pull a mark far out, and the centre too.", "Densities of states are of both spins, and are converged to about 5%, except beside narrow peaks and in dips. Those at the Fermi level are averaged over about 0.1 eV, so beside a steep edge they take in its tail.", "The rest of the states lies in shells that aren't named, such as most elements' outer s, or in no orbital, as between the atoms. Most metals' empty p shells aren't projected on, so their neighbours' counts and shares take in part of that weight.", "The empty d shell of Sr is projected on for the shares, and not for the counts.", "The d shell of Sr is wide enough to take in part of the neighbours' states, so its weight at the Fermi level can be too high.", "These states are calculated without spin–orbit coupling, which would split In 5p and Sn 5p."], "structure": {"cell": {"a": 4.521, "c": 10.847}, "sites": [["Sr", "2g", 0, 0.5, 0.2442], ["Rh", "1a", 0, 0, 0], ["Rh", "1b", 0.5, 0.5, 0], ["Rh", "2g", 0, 0.5, 0.633], ["In", "1c", 0.5, 0.5, 0.5], ["Sn", "1d", 0, 0, 0.5], ["Sn", "2g", 0, 0.5, 0.8756]], "relaxed_in": "r²SCAN", "starting_structure": "a calculated one from the Alexandria database"}, "values": {"filled_shells": {"Rh 4d": {"electrons_per_atom": 8.6, "centre_eV": -2.32, "lower_mark_eV": -3.9, "upper_mark_eV": -1.2}, "In 5s": {"electrons_per_atom": 1.2, "centre_eV": -5.85, "lower_mark_eV": -8.4, "upper_mark_eV": -2.0}, "In 5p": {"electrons_per_atom": 2.1, "centre_eV": -3.11, "lower_mark_eV": -7.6, "upper_mark_eV": -0.5}, "Sn 5s": {"electrons_per_atom": 1.4, "centre_eV": -7.88, "lower_mark_eV": -8.9, "upper_mark_eV": -3.7}, "Sn 5p": {"electrons_per_atom": 2.8, "centre_eV": -3.05, "lower_mark_eV": -4.8, "upper_mark_eV": -0.7}}, "states_at_the_fermi_level_per_eV_per_atom": 0.49, "mean_states_per_eV_per_atom_in_ranges_from_the_fermi_level": {"−1.5 to 0 eV": 0.54, "−0.3 to 0 eV": 0.46, "0 to 0.3 eV": 0.55, "0 to 1.5 eV": 0.53}, "shares_at_the_fermi_level_percent": {"Rh 4d": 38, "Sn 5p": 26, "Sr 4d": 15, "In 5p": 10, "Sn 5s": 3, "In 5s": 1, "the rest": 7}, "states_at_the_fermi_level_per_eV_per_atom_of_its_element": {"Sr 4d": 0.37, "Rh 4d": 0.47, "In 5s": 0.068, "In 5p": 0.47, "Sn 5s": 0.05, "Sn 5p": 0.42}}, "ground_state": {"method": "r²SCAN", "program": "our DFT code", "energy_above_hull_meV_per_atom": 0, "magnetic_order": "none"}, "notes_on_the_results": {"notes": ["Within 1.5 eV of the Fermi level the density of states, per eV and atom and averaged over about 0.1 eV, is highest (1.23) at the lower end of that range. Within 1.5 eV of the Fermi level it is lowest (0.37) at the upper end of that range."]}, "run_times": {"this_property": ["Our DFT code, r²SCAN single point with density of states, 2 runs (10 atoms, 256 k-points, 1,350-point k-mesh for the density of states): 39 to 45 s each on 16 vCPUs (AMD EPYC).", "Of these, the runs added for the analysis of the shells (methods run: r²SCAN) used 12 vCPU-minutes.", "Of these, the runs added for the analysis of the Fermi level (methods run: r²SCAN) used 10 vCPU-minutes.", "A calculation may also rest on runs that weren't added for it."]}}